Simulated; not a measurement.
{"material": "amorphous Si₅₈Al₃₃Sr₉ oxide", "nominal_atomic_percent": {"Al": 12.02, "O": 63.57, "Si": 21.13, "Sr": 3.28}, "how_its_cells_were_made": "The learned potential PET-MAD-S 1.6 cooled 6 melts of about 99 atoms (starting temperature 3900 to 4400 K) at 86 to 97 K/ps, with its pressure corrected to DFT's, to 45% of their starting temperature, and then to 300 K in a few ps. VASP, in r²SCAN+rVV10 without spin, then relaxed each glass's atoms and volume at 0 K. Springs kept the hot anions from pairing. So fast a quench leaves more disorder than a real glass has, and the composition may really crystallise or unmix.", "cell": "Number 1 of 6. One cell's values scatter about the glass's.", "atoms_in_the_cell": {"Al": 12, "O": 63, "Si": 21, "Sr": 3}, "structure": {"method": "A learned potential's quench, last relaxed in r²SCAN+rVV10 by our DFT code.", "cubic_cell_side_angstrom": 10.904, "positions_angstrom": {"Al": [[7.3, 8.32, 8.68], [2.74, 5.1, 1.42], [4.59, 10.13, 5.41], [0.11, 4.25, 1.75], [1.32, 4.74, 4.49], [10.63, 7.09, 3.75], [7.98, 2.52, 4.64], [6.67, 9.9, 3.05], [1.06, 3.07, 8.26], [7.72, 4.77, 7.0], [7.65, 3.81, 9.74], [8.88, 10.36, 8.35]], "O": [[1.76, 3.44, 1.85], [9.02, 0.71, 7.19], [2.59, 3.21, 7.42], [8.82, 4.84, 10.5], [7.0, 10.14, 9.02], [6.55, 1.62, 5.03], [1.32, 7.63, 4.31], [0.48, 5.29, 5.89], [2.89, 9.64, 5.18], [1.95, 10.4, 10.47], [1.07, 5.42, 0.61], [3.9, 7.25, 4.63], [0.04, 7.41, 7.42], [1.63, 3.01, 4.41], [10.26, 10.45, 9.48], [5.63, 9.34, 4.3], [3.17, 6.85, 1.12], [7.67, 4.0, 3.8], [5.45, 9.78, 6.92], [5.75, 7.57, 1.43], [0.07, 5.36, 3.17], [8.27, 3.17, 6.34], [8.64, 2.76, 8.82], [6.44, 5.11, 1.39], [10.24, 8.42, 2.62], [6.83, 5.6, 5.78], [8.52, 6.66, 1.37], [8.3, 9.86, 3.98], [6.12, 7.35, 7.83], [4.33, 10.72, 9.11], [5.38, 2.75, 2.02], [7.76, 7.32, 9.97], [6.73, 4.9, 8.52], [0.83, 1.13, 2.89], [9.7, 0.04, 1.93], [2.54, 7.63, 6.79], [10.74, 2.68, 7.09], [4.22, 5.34, 7.92], [3.12, 4.95, 5.57], [4.03, 4.37, 0.55], [8.59, 8.81, 7.64], [9.37, 1.72, 4.0], [3.99, 9.02, 0.17], [5.18, 4.97, 3.86], [1.73, 7.12, 9.37], [4.17, 0.93, 5.76], [3.37, 1.51, 3.01], [5.97, 1.33, 7.67], [9.15, 5.62, 7.37], [2.67, 5.33, 3.24], [3.96, 0.84, 0.6], [1.42, 9.58, 8.11], [5.73, 0.24, 2.37], [0.74, 4.56, 9.1], [7.7, 9.21, 1.74], [9.6, 7.03, 5.15], [7.11, 6.62, 3.46], [6.29, 3.19, 10.55], [1.29, 1.32, 8.71], [4.96, 6.65, 10.01], [10.06, 2.81, 1.7], [5.03, 3.38, 6.39], [10.37, 6.88, 10.33]], "Si": [[3.73, 4.19, 6.91], [3.63, 10.51, 10.53], [6.97, 6.58, 1.84], [10.27, 6.29, 6.45], [10.13, 1.46, 2.61], [2.59, 8.06, 5.21], [5.52, 3.87, 0.87], [6.75, 5.21, 4.22], [5.46, 1.82, 6.18], [9.05, 9.57, 2.56], [1.97, 2.28, 2.99], [4.66, 1.32, 2.01], [0.73, 5.9, 9.94], [9.21, 2.29, 7.4], [3.85, 5.69, 4.3], [5.69, 10.73, 8.19], [5.5, 6.07, 8.59], [1.45, 7.95, 7.94], [0.92, 10.74, 9.2], [8.83, 6.42, 10.69], [4.49, 7.47, 0.42]], "Sr": [[7.36, 8.18, 5.6], [1.24, 8.43, 0.99], [1.7, 1.01, 6.0]]}}, "density": {"method": "The volume that VASP's r²SCAN+rVV10 gave after the learned potential's quench.", "known_error": "It was 4% from the measured density (root mean square) in 45 oxide glasses and dense films.", "g_per_cm3": 2.8}, "thermal_conductivity": {"method": "Calculated by the harmonic theory of Allen and Feldman, in r²SCAN+rVV10 without spin, by our plane-wave PAW DFT code. That relaxed the cell's atoms again at its volume, to 0.003 eV/Å, and found its force constants by perturbation theory, at 500 eV and Γ. They were interpolated to 4×4×4 wavevectors, with the long-ranged forces of the Born charges. A mode's diffusivity sums its couplings to the others by the heat flux, and we gave that sum's delta function a Gaussian's standard deviation of 1.5 meV, which is four spacings of the lower half of the modes. The modes have Bose–Einstein statistics, and the structure is frozen at every temperature. Anharmonicity, the long free paths of sound waves, any electrons' heat and a film's interfaces are left out.", "known_error": "It usually reads low, and it failed its check on films. For about 55 bulk oxide glasses at room temperature, it gave a median 0.8 of the measured value, and 0.65 to 1.1 for eight in ten. About a quarter of those were measured as diffusivities, which we multiplied by our own heat capacities. For 19 oxide and nitride films the median was 0.8 too, but that range was 0.5 to 1.6, and it predicted the changes between one laboratory's films no better than assuming none. In–Zn and In–Ga–Zn oxides read 0.45 to 0.75, and no oxide of Hf or Zr could be checked. Other temperatures are nearly unchecked, and the cold values can be much lower still, as Si₃N₄'s was at 100 K.", "at_300_k_w_per_m_k": 0.969, "along_x_y_and_z_at_300_k_w_per_m_k": [1.04, 1.04, 0.829], "by_temperature_w_per_m_k": {"100 K": 0.459, "150 K": 0.656, "200 K": 0.795, "250 K": 0.895, "300 K": 0.969, "400 K": 1.07, "500 K": 1.13, "600 K": 1.17}}, "dielectric_response": {"method": "Perturbation theory in r²SCAN+rVV10 by our DFT code, on a shifted 2×2×2 mesh, with the ions' part from the harmonic modes at Γ. One soft mode can dominate that part in a cell.", "known_error": "These weren't themselves checked against measurements. In 356 oxide cells both constants were a median 2% above those of a method in VASP, whose static constant erred by about 25% against measured oxides. That one was 1.6 to 1.8 times too high for five of nine films with much La or Zr, and only 0.4 to 0.6 of the four highest measured constants, those of Nb₂O₅, SrTa₂O₆, LaLuO₃ and a bismuth borate.", "electronic_dielectric_constant": 2.46, "static_dielectric_constant": 5.89, "mean_born_charges_e": {"Al": 2.69, "O": -1.69, "Si": 3.18, "Sr": 2.46}}, "run_times": ["r²SCAN+rVV10 relaxation, perturbation theory with a field and Allen–Feldman sums in our DFT code (99 atoms): 385 s on 16 vCPUs (AMD EPYC)."]}